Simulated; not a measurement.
{"formula": "Sr4Al6CrO16", "space_group": "I-4m2", "property": "piezoelectric response", "method": {"name": "r²SCAN, from the Berry phases and stresses of strained cells, the Born charges and the vibrations at Γ, at 0 K", "program": "dft", "known_error": "In our tests of r²SCAN on three crystals like wurtzite, d₃₃ was 2 to 20% from the measured one, and a soft crystal's coefficients, or those whose electrons' and atoms' parts largely cancel, can be much further off."}, "notes": ["The remaining notes are on the crystal's structure and ground state.", "In a chromate or an alkali metal's vanadate, the gap in r²SCAN can be too wide, as four were by 15 to 23% in our tests."], "values": {"largest_longitudinal_e_C_per_m2": null, "largest_longitudinal_d_pC_per_N": null, "largest_shear_d_pC_per_N": null, "size_of_hydrostatic_d_pC_per_N": null, "largest_longitudinal_g_mV_m_per_N": null, "largest_thickness_coupling_k2_percent": null, "largest_shear_thickness_coupling_k2_percent": null, "largest_clamped_film_e31f_C_per_m2": null, "largest_harvesting_figure_GPa": null, "e_C_per_m2": null, "d_pC_per_N": null}, "structure": {"cell": {"a": 9.402, "c": 9.552}, "sites": [["Sr", "8g", 0.2435, 0.2435, 0], ["Al", "2a", 0, 0, 0], ["Al", "2b", 0, 0, 0.5], ["Al", "8i", 0.2485, 0, 0.2532], ["Cr", "2c", 0, 0.5, 0.25], ["O", "8h", 0.3388, 0.8388, 0.25], ["O", "8i", 0.1553, 0, 0.0966], ["O", "8i", 0.1635, 0, 0.4145], ["O", "8i", 0.3572, 0, 0.8507]], "relaxed_in": "r²SCAN", "starting_structure": "a calculated one from the Materials Project"}, "ground_state": {"method": "r²SCAN", "program": "dft", "energy_above_hull_meV_per_atom": 8, "magnetic_order": "none"}, "notes_on_the_results": {"notes": ["No reliable coefficients were found. A vibration at Γ is imaginary, at 67i cm⁻¹, so in r²SCAN the crystal would distort, unless zero-point motion or heat holds it. The response to a strain is given only at a minimum. That vibration's kinetic energy is 50% Sr and 50% O. Moving the atoms along the vibration at 67i cm⁻¹ would lower the space group to I-4.", "The remaining notes are on the crystal's structure and ground state.", "The crystal lies 8 meV per atom above another structure of this formula, in space group Pna2_1."]}, "run_times": {"this_property": ["r²SCAN DFPT Γ-point phonons, permittivity and Born charges with their ground state (27 atoms, 32 k-points, further k-points of its own for the field's response): 57 s on 16 vCPUs (AMD EPYC)."]}}